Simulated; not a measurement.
{"material": "amorphous LaYO₃ on GaN", "family": "amorphous insulators on GaN and silicon carbide", "design": {"channel": "GaN", "host": "Y", "guest": "La", "share": 0.5, "nitrogen": 0}, "what": "one cell of amorphous LaYO₃", "formula": "La19Y19O57", "method": "Quenched from the melt with the learned potential PET-MAD, which also gave the vibrations, and relaxed with its cell in r²SCAN (our DFT code). The gap with vibrations is from one snapshot, so its difference from the gap at rest is noisy. A gap is at Γ. It passes over one filled level for every 20 anions, and up to as many empty ones that are spread over fewer than ten atoms. The optical permittivity is from r²SCAN in VASP.", "check_against_measurements": {"summary": "Barriers for holes were compared with 18 photoemission values from three groups, mostly of simple oxides on GaN. A change of insulator within one group's values was 0.63 eV off, against 1.03 eV for predicting no change, but among the metal oxides alone it was hardly better than predicting no change. Barriers for electrons failed the same check (1.6 eV off, no better than no change), and oxynitrides, the interface's own dipole and the other properties are unchecked.", "properties": {"barrier for holes": {"bar": "missed, with an error in a change of 0.63 eV, where 0.5 was allowed and predicting no change gives 1.03", "least_change_taken_as_resolved": "0.65 eV"}}, "failed": {"barrier for electrons": "an error in a change of 1.63 eV, against a bar of 0.50 and 1.60 for predicting no change"}}, "caveats": ["The hybrid's gaps of these glasses can miss those of real films by about 2 eV either way. Silica's is 9.9 eV against a measured 8.9 (Afanas'ev and Stesmans, 2000), and MgO's barriers on GaN are 2.3 eV for holes and 0.1 for electrons, against a measured 1.2 and 2.8 (Supardan and colleagues, 2019)."], "caution": "Some of these results are doubtful; see the notes after them.", "quench_ps": 13.8, "partly_crystallised": false, "density_g_cm3": 5.39, "optical_permittivity_zz": 3.903, "gap_ev": {"r2scan": 3.64, "hse06": 4.641, "dielectric_dependent_pbe0": 5.429, "dielectric_dependent_pbe0_with_vibrations": 5.196}, "cations": {"La": {"anions_around": 6.211, "median_bond_angstrom": 2.447}, "Y": {"anions_around": 6.105, "median_bond_angstrom": 2.278}}, "largest_force_left_ev_angstrom": 0.039, "structure_from_learned_potential": {"lattice_angstrom": [[11.836, 0.0, 0.0], [0.0, 11.836, 0.0], [0.0, 0.0, 11.836]], "sites_fractional": [["O", 0.5782, 0.4989, 0.7879], ["Y", 0.5648, 0.042, 0.0559], ["Y", 0.9202, 0.0123, 0.6577], ["O", 0.4259, 0.0382, 0.6225], ["La", 0.0676, 0.043, 0.373], ["La", 0.2502, 0.1856, 0.5828], ["O", 0.6513, 0.4421, 0.4919], ["O", 0.56, 0.7149, 0.5524], ["O", 0.3208, 0.3655, 0.8931], ["O", 0.3816, 0.309, 0.2668], ["La", 0.7602, 0.2435, 0.8572], ["O", 0.3034, 0.7337, 0.5017], ["Y", 0.3723, 0.3193, 0.0731], ["O", 0.0464, 0.0301, 0.9851], ["Y", 0.8082, 0.734, 0.1365], ["La", 0.1424, 0.3044, 0.2466], ["La", 0.251, 0.553, 0.9011], ["O", 0.602, 0.2379, 0.7498], ["La", 0.7279, 0.5266, 0.65], ["O", 0.0179, 0.4462, 0.1909], ["Y", 0.4404, 0.8666, 0.5418], ["La", 0.0513, 0.8277, 0.9261], ["O", 0.9561, 0.6532, 0.0498], ["O", 0.3139, 0.7089, 0.2026], ["O", 0.5269, 0.9393, 0.8956], ["O", 0.6171, 0.9393, 0.4863], ["O", 0.2784, 0.1511, 0.7783], ["O", 0.6597, 0.0112, 0.2192], ["Y", 0.4995, 0.3507, 0.4129], ["O", 0.4482, 0.5283, 0.3764], ["La", 0.1331, 0.2424, 0.866], ["O", 0.8702, 0.9049, 0.5112], ["O", 0.2062, 0.9625, 0.2373], ["O", 0.0653, 0.1069, 0.5687], ["O", 0.9126, 0.185, 0.7529], ["O", 0.7726, 0.4231, 0.9554], ["O", 0.5162, 0.4421, 0.0822], ["O", 0.7365, 0.8075, 0.3355], ["Y", 0.0504, 0.4917, 0.7107], ["Y", 0.7233, 0.813, 0.5834], ["La", 0.4427, 0.3588, 0.747], ["La", 0.8918, 0.0486, 0.1014], ["O", 0.8173, 0.1351, 0.5115], ["O", 0.3463, 0.5454, 0.7101], ["O", 0.8216, 0.656, 0.5181], ["Y", 0.201, 0.0545, 0.0801], ["O", 0.2351, 0.1548, 0.3872], ["La", 0.9674, 0.5141, 0.4065], ["Y", 0.9333, 0.475, 0.0267], ["O", 0.8625, 0.873, 0.0174], ["O", 0.033, 0.3346, 0.4205], ["O", 0.0229, 0.8861, 0.7438], ["O", 0.1982, 0.2385, 0.0594], ["O", 0.6974, 0.6974, 0.0019], ["O", 0.3815, 0.348, 0.5551], ["Y", 0.5598, 0.8533, 0.2763], ["La", 0.1506, 0.7731, 0.6345], ["O", 0.5397, 0.1726, 0.4216], ["O", 0.4699, 0.9074, 0.1326], ["O", 0.2675, 0.9356, 0.9515], ["La", 0.4847, 0.6824, 0.7501], ["O", 0.9149, 0.9377, 0.2742], ["O", 0.4154, 0.138, 0.0932], ["O", 0.0985, 0.8642, 0.4551], ["Y", 0.6175, 0.5371, 0.9686], ["La", 0.7131, 0.8615, 0.879], ["Y", 0.2418, 0.8104, 0.3404], ["O", 0.1956, 0.7148, 0.0015], ["Y", 0.4256, 0.5592, 0.1989], ["O", 0.0355, 0.1469, 0.2064], ["O", 0.7428, 0.9615, 0.708], ["O", 0.1249, 0.3251, 0.6771], ["Y", 0.3714, 0.9903, 0.8028], ["O", 0.896, 0.4331, 0.6313], ["La", 0.1297, 0.6153, 0.1585], ["O", 0.6927, 0.7169, 0.7453], ["Y", 0.3627, 0.7985, 0.0356], ["O", 0.4046, 0.9059, 0.3699], ["O", 0.1082, 0.5743, 0.5549], ["O", 0.4358, 0.6518, 0.9412], ["O", 0.3456, 0.8287, 0.7132], ["Y", 0.7635, 0.0016, 0.3779], ["La", 0.4001, 0.1012, 0.2988], ["Y", 0.928, 0.7821, 0.388], ["La", 0.3011, 0.5395, 0.5168], ["O", 0.0816, 0.6726, 0.3333], ["La", 0.6157, 0.1115, 0.5945], ["O", 0.8425, 0.6122, 0.2808], ["O", 0.0576, 0.4321, 0.8983], ["O", 0.574, 0.6753, 0.2182], ["O", 0.1096, 0.6531, 0.7877], ["La", 0.6616, 0.6113, 0.3803], ["O", 0.2691, 0.4804, 0.1155], ["Y", 0.9537, 0.2597, 0.575], ["O", 0.7314, 0.1031, 0.983]]}, "structure_after_r2scan": {"lattice_angstrom": [[11.029, -0.385, 0.382], [-0.385, 12.036, 0.624], [0.382, 0.624, 12.222]], "sites_fractional": [["O", 0.529, 0.5064, 0.7741], ["Y", 0.587, 0.0551, 0.0197], ["Y", 0.9371, 0.0155, 0.6428], ["O", 0.4256, 0.0307, 0.633], ["La", 0.1138, 0.0441, 0.3642], ["La", 0.2829, 0.1705, 0.5784], ["O", 0.693, 0.4733, 0.4845], ["O", 0.5453, 0.7343, 0.5667], ["O", 0.2855, 0.3183, 0.9397], ["O", 0.462, 0.3309, 0.2694], ["La", 0.8021, 0.2765, 0.8359], ["O", 0.3022, 0.7208, 0.5193], ["Y", 0.3659, 0.3117, 0.1124], ["O", 0.0784, 0.0813, 0.021], ["Y", 0.7992, 0.7334, 0.1369], ["La", 0.0541, 0.3085, 0.218], ["La", 0.1975, 0.4838, 0.9496], ["O", 0.612, 0.2565, 0.7599], ["La", 0.725, 0.5335, 0.6718], ["O", 0.0032, 0.4623, 0.0882], ["Y", 0.4351, 0.8924, 0.5222], ["La", 0.101, 0.7965, 0.8959], ["O", 0.974, 0.7003, 0.0401], ["O", 0.3122, 0.6863, 0.201], ["O", 0.5445, 0.9874, 0.8622], ["O", 0.6216, 0.9658, 0.5129], ["O", 0.2884, 0.1446, 0.7783], ["O", 0.6584, 0.0488, 0.2292], ["Y", 0.5484, 0.3596, 0.4299], ["O", 0.4467, 0.5218, 0.3919], ["La", 0.1089, 0.1958, 0.8634], ["O", 0.8859, 0.9411, 0.4815], ["O", 0.2015, 0.9337, 0.235], ["O", 0.0845, 0.1228, 0.536], ["O", 0.9486, 0.1675, 0.7425], ["O", 0.7598, 0.4643, 0.8686], ["O", 0.4744, 0.4748, 0.0546], ["O", 0.7181, 0.8272, 0.3603], ["Y", 0.0603, 0.4676, 0.7176], ["Y", 0.7271, 0.8259, 0.5783], ["La", 0.4246, 0.3335, 0.7728], ["La", 0.8799, 0.0381, 0.1152], ["O", 0.8197, 0.1503, 0.5431], ["O", 0.2755, 0.5148, 0.7334], ["O", 0.8333, 0.6814, 0.5266], ["Y", 0.2583, 0.0368, 0.0925], ["O", 0.3148, 0.0699, 0.4297], ["La", 0.9276, 0.531, 0.4392], ["Y", 0.9042, 0.5483, 0.9555], ["O", 0.7151, 0.8959, 0.0596], ["O", 0.0159, 0.3673, 0.3891], ["O", 0.026, 0.8821, 0.7343], ["O", 0.2158, 0.1875, 0.2039], ["O", 0.7485, 0.6565, 0.9869], ["O", 0.4161, 0.3383, 0.5731], ["Y", 0.585, 0.8714, 0.2321], ["La", 0.1186, 0.757, 0.6143], ["O", 0.6011, 0.1887, 0.4252], ["O", 0.4532, 0.9241, 0.1086], ["O", 0.2627, 0.9109, 0.9625], ["La", 0.4248, 0.6733, 0.7295], ["O", 0.9207, 0.8679, 0.1976], ["O", 0.441, 0.1524, 0.0833], ["O", 0.1097, 0.8596, 0.4489], ["Y", 0.6002, 0.5579, 0.9305], ["La", 0.6909, 0.8364, 0.8708], ["Y", 0.2542, 0.7893, 0.34], ["O", 0.2266, 0.668, 0.9874], ["Y", 0.4263, 0.5398, 0.2139], ["O", 0.9316, 0.1312, 0.2742], ["O", 0.7519, 0.9486, 0.7062], ["O", 0.1518, 0.3391, 0.6243], ["Y", 0.3634, 0.978, 0.8025], ["O", 0.8899, 0.4086, 0.6476], ["La", 0.1028, 0.6174, 0.1683], ["O", 0.695, 0.7045, 0.7436], ["Y", 0.3783, 0.7793, 0.0365], ["O", 0.4359, 0.8867, 0.3496], ["O", 0.0869, 0.5733, 0.5626], ["O", 0.4999, 0.7192, 0.9074], ["O", 0.2917, 0.8204, 0.7362], ["Y", 0.7629, 0.067, 0.3943], ["La", 0.4712, 0.1229, 0.2972], ["Y", 0.9242, 0.8011, 0.3671], ["La", 0.283, 0.5061, 0.5306], ["O", 0.0785, 0.6723, 0.34], ["La", 0.63, 0.1022, 0.6439], ["O", 0.8374, 0.6347, 0.2927], ["O", 0.0199, 0.3694, 0.8804], ["O", 0.5847, 0.6812, 0.2087], ["O", 0.041, 0.6148, 0.822], ["La", 0.6337, 0.6461, 0.3999], ["O", 0.2363, 0.4466, 0.1597], ["Y", 0.9767, 0.2701, 0.5588], ["O", 0.767, 0.1465, 0.9842]]}, "notes_on_the_results": {"known_limit": "Against 12 measured cases on GaN and SiC, ten of this method's conduction edges were within about 0.8 eV, as often high as low. MgO's was about 3 eV too low, and that of an oxide of Al and Ti 1.5 eV too high. So a change in the barrier for electrons between insulators was no better than predicting none. "}, "run_times": ["r²SCAN and HSE06 on the channel's crystal in our DFT code (4 atoms): 11 s on 16 vCPUs (Intel Xeon).", "melt, quench and vibrations of the glass with PET-MAD, 6 runs (95 atoms): 1,310 to 1,797 s each on 4 vCPUs (AMD EPYC).", "r²SCAN relaxation of the glass in our DFT code, 6 runs (95 atoms): 314 to 618 s each on 16 vCPUs (AMD EPYC, Intel Xeon).", "levels of the glass in our DFT code, once with HSE06 and twice with dielectric-dependent PBE0, 6 runs (95 atoms): 247 to 301 s each on 16 vCPUs (AMD EPYC).", "melt and quench of the insulator on the channel with PET-MAD, 10 runs (277 atoms): 703 to 1,420 s each on 16 vCPUs (AMD EPYC, Intel Xeon).", "r²SCAN relaxation of the stack in our DFT code, 10 runs (367 atoms): 525 to 2,185 s each on 16 vCPUs (AMD EPYC, Intel Xeon)."]}